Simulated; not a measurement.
{"formula": "Ta2CN", "space_group": "P4/mmm", "property": "dilute substitutional solute", "of": {"solute": "Cu"}, "method": {"name": "r²SCAN supercell, relaxed in a fixed cell and corrected for its strain", "program": "dft", "known_error": "In pure non-magnetic metals, plain r²SCAN missed 22 measured heats of solution by 0.13 eV on average and up to 0.5, 32 changes of volume by 0.6 Å³ and up to 3.8, with transition metals' the worst, and 18 bindings with a vacancy by 0.07 eV and up to 0.2, and all three heats at saturation were 0.3 to 0.7 eV too high; no compound was checked."}, "notes": ["One atom of Cu took the place of one of Ta or C or N in a supercell of 68 atoms that repeats every 9.4 Å, and the atoms were relaxed in the fixed cell. Each of four unlike sites was calculated.", "No site between the atoms was calculated. Each relaxation kept its starting symmetry, so a lower form with less would have been missed. Zero-point motion and the entropy of vibrations are left out.", "An element's sites are numbered in the order in which the structure lists them.", "The values leave out spin–orbit coupling."], "values": {"heat_of_solution_from_its_element_eV": null, "heat_of_solution_at_saturation_eV": null, "change_of_volume_Å3_per_solute_atom": null}, "structure": {"cell": {"a": 3.129, "c": 4.434}, "sites": [["Ta", "1a", 0, 0, 0], ["Ta", "1d", 0.5, 0.5, 0.5], ["C", "1b", 0, 0, 0.5], ["N", "1c", 0.5, 0.5, 0]], "relaxed_in": "r²SCAN", "starting_structure": "an ordered model of a disordered alloy, made by putting other elements into a structure from the Materials Project or the Crystallography Open Database and relaxing it with the learned potential PET-OMat"}, "ground_state": {"method": "r²SCAN", "program": "dft", "energy_above_hull_meV_per_atom": 178, "magnetic_order": "none"}, "notes_on_the_results": {"notes": ["With the Cu on Ta1, a check fails. The crystal itself has a lower form, into which the defect lets it relax. With the atom put back, the supercell of 68 atoms relaxes to 8 meV per atom under the crystal, or 0.53 eV in all. There Ta has moved furthest, by 0.18 Å, and to within 0.1 Å the space group is P-1. In a metal, so small a gain may come from the sampling of k-points. With the Cu on Ta2, a check fails. The crystal itself has a lower form, into which the defect lets it relax. With the atom put back, the supercell of 68 atoms relaxes to 8 meV per atom under the crystal, or 0.53 eV in all. There Ta has moved furthest, by 0.18 Å, and to within 0.1 Å the space group is P-1. In a metal, so small a gain may come from the sampling of k-points. So the numbers below are only as calculated, and none counts as a value.", "Its heat of solution on Ta1 is 0.55 eV, counted from fcc Cu (space group Fm-3m). That is for the growth of the host that favours the solute most, with a chemical potential, counted from the element at 0 K, of −1.38 eV for Ta, in equilibrium with elemental C and solid TaN from the Materials Project. It would be 1.34 eV on Ta2, 2.82 eV on C and 2.97 eV on N, in the growth that favours each. So those differences aren't site preferences. In a growth in which the host is poorest in Ta, the Cu prefers the site of Ta1 to that of C by 2.63 eV. In a growth in which the host is poorest in C, the Cu prefers the site of Ta1 to that of C by 1.91 eV. In a growth in which the host is poorest in N, the Cu prefers the site of Ta1 to that of C by 1.91 eV. None of the compounds of Cu that were calculated would form first in that growth, so the heat at saturation is the same. The higher that is, the less dissolves. The host lies 178 meV per atom above its competing phases, which set the chemical potentials. Its own atoms' are on average that much higher, and one element's may be several times that, which would shift the heats.", "Relaxing moves the nearest atoms: 4 N by 0.09 Å outwards on average; 2 C by 0.03 Å inwards on average. By the cell's stress and the host's bulk modulus, each atom of Cu would shrink the crystal by 1.5 Å³, or 14% of a mean atom's volume. The Cu has next to no moment.", "With the Cu on C, a check fails. The crystal itself has a lower form, into which the defect lets it relax. With the atom put back, the supercell of 68 atoms relaxes to 8 meV per atom under the crystal, or 0.51 eV in all. There Ta has moved furthest, by 0.18 Å, and to within 0.1 Å the space group is P-1. In a metal, so small a gain may come from the sampling of k-points. With the Cu on N, a check fails. The crystal itself has a lower form, into which the defect lets it relax. With the atom put back, the supercell of 68 atoms relaxes to 8 meV per atom under the crystal, or 0.53 eV in all. There Ta has moved furthest, by 0.18 Å, and to within 0.1 Å the space group is P-1. In a metal, so small a gain may come from the sampling of k-points. That bears on no value, but does on any figure above for that site or pair.", "The remaining notes are on the crystal's structure and ground state.", "Another structure of this formula, one from the Materials Project in space group I4_1/amd, lies 20 meV per atom below the crystal."]}, "run_times": {"this_property": ["Choice of a supercell: 4 s on 16 vCPUs (Intel Xeon).", "r²SCAN single point, 15 runs: from 13 s (4 atoms, 3,570 k-points) to 3.9 min (68 atoms, 210 k-points) on 16 vCPUs (AMD EPYC), summing to 28 min.", "r²SCAN relaxation in a fixed cell, 8 runs (68 atoms, 3×3×3 k-mesh): from 49 s (7 steps) to 1.9 min (15 steps) on 16 vCPUs (AMD EPYC), summing to 10 min.", "Together these used 10 vCPU-hours.", "Its runs, timed or not, include those on the perfect crystal, but not any shared ones behind its elements' energies and its competing phases."]}}